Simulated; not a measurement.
{"formula": "CaPdAu3", "space_group": "Cmcm", "property": "electric field gradients and quadrupole couplings", "method": {"name": "r²SCAN", "program": "our DFT code", "known_error": "These runs use's own PAW data, which differ from the ground state's."}, "notes": ["The gradients are for atoms at rest. Vzz is the tensor's principal value of largest size. A coupling is the size of eQVzz/h, for the isotope's tabulated quadrupole moment Q (Stone, IAEA, INDC(NDS)-0833, 2021). A site's number counts its element's sites in the structure's order.", "Spin–orbit coupling is left out, which can move the gradients at and beside Au. In our tests it moved some heavy elements' by next to nothing, and Bi's in Bi₂Se₃ by over half."], "caution": "Some of these results are doubtful; see the notes after them.", "structure": {"cell": {"a": 5.533, "b": 13.423, "c": 5.424}, "sites": [["Ca", "4c", 0, 0.4059, 0.25], ["Pd", "4a", 0, 0, 0], ["Au", "4c", 0, 0.8202, 0.25], ["Au", "8g", 0.247, 0.6433, 0.25]], "relaxed_in": "r²SCAN", "starting_structure": "a calculated one from the Alexandria database"}, "values": {"sites": {"Ca": {"Vzz_1e21_V_per_m2": 2.86, "asymmetry": 0.41, "isotope": "43Ca", "quadrupole_coupling_size_MHz": 2.82, "highest_NQR_line_MHz": 0.595}, "Pd": {"Vzz_1e21_V_per_m2": -6.59, "asymmetry": 1.0, "isotope": "105Pd", "quadrupole_coupling_size_MHz": 105, "highest_NQR_line_MHz": 27.8}, "Au1": {"Vzz_1e21_V_per_m2": 29.4, "asymmetry": 0.85, "Vzz_axis": "along a", "isotope": "197Au", "quadrupole_coupling_size_MHz": 389, "highest_NQR_line_MHz": 216}, "Au2": {"Vzz_1e21_V_per_m2": -27.8, "asymmetry": 0.04, "Vzz_axis": "at 29° to its shortest bond (to Au)", "isotope": "197Au", "quadrupole_coupling_size_MHz": 368, "highest_NQR_line_MHz": 184}}}, "ground_state": {"method": "r²SCAN", "program": "our DFT code", "energy_above_hull_meV_per_atom": 37, "magnetic_order": "none"}, "notes_on_the_results": {"notes": ["By Löwdin's projections in our DFT code, Au1's d orbitals hold 9.75 electrons, and dxy + dx²−y² − (dxz + dyz)/2 − dz² is +0.01, with z along the axis of Vzz; Au2's d orbitals hold 9.73 electrons, and dxy + dx²−y² − (dxz + dyz)/2 − dz² is +0.04, with z along the axis of Vzz. These counts move charge from anions to cations, so they compare only between sites with like neighbours, and to about 0.03 electron. A positive imbalance makes Vzz more positive, but uneven p orbitals, which aren't counted, often outweigh it.", "The gradient at Pd is what is left of large parts that cancel. In our repeats of gradients over 0.3 × 10²¹ V/m² that passed our other checks, our DFT code's and VASP's sizes differed by over a quarter at 3 of 36 sites of Pd.", "The gradient at Au1 and Au2 is less sure than the known error says. Those of linear gold(I) were 11 to 38% too small, and those of square-planar gold(III) up to 1.9 mm/s off, most of all where the measured one is near zero.", "At Ca and Pd, a coarser mesh of k-points may change the gradient by up to a quarter, or by 0.04 × 10²¹ V/m² where it is small.", "Where the asymmetry is near 1, Vzz's sign and axis say little."]}, "run_times": {"this_property": ["Our DFT code, r²SCAN single point with electric field gradients (10 atoms, 1,944 k-points): 47 s on 16 vCPUs (Intel Xeon).", "Our DFT code, r²SCAN single point with electric field gradients on a coarser k-mesh as a check (10 atoms, 900 k-points): 1.8 min on 4 vCPUs (Intel Xeon).", "Our DFT code, r²SCAN single point (10 atoms, 480 k-points): 42 s on 4 vCPUs (AMD EPYC).", "Together these used 23 vCPU-minutes."]}}